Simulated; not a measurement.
{"property": "capture of carriers at a defect's level", "host": "monoclinic HfO₂", "formula": "HfO2", "space_group": "P2_1/c", "defect": "C on a site of O next to an interstitial H", "symbol": "C_O–H_i", "level": "(0/-1)", "lies_on": "site 1 of O's 2 kinds (4 Hf at a mean 2.20 Å in the crystal)", "series": ["Capture at the levels of C_O–H_i in monoclinic HfO₂", "Capture at the (0/-1) level of C_O in monoclinic HfO₂, alone and with a neighbouring defect", "Capture at the (0/-1) level of H_i in monoclinic HfO₂, alone and with a neighbouring defect"], "method": "Every value is calculated by DFT, and not measured, in our plane-wave PAW DFT code. Each is under its method's name: the screened hybrid HSE06; DD-r²SCAN, which is r²SCAN with a share of 1/ε∞ = 0.22 of unscreened exact exchange; the middle-range hybrid HISS; or plain r²SCAN, whose gap is too narrow. The cell has 144 sites, on r²SCAN's lattice, with one mean-value k-point and smooth cutoffs centred on 510 eV (HSE06 and HISS) and 540 eV (DD-r²SCAN and r²SCAN). Each charge's start came from a search of many sites, shapes and spins in r²SCAN and HSE06, on an earlier build. HSE06 relaxed those starts. To find two states that a downhill path joins, one charge's structure is then given the other charge and relaxed. Each method relaxed both states at those spins, and followed each along the line through the minima, with closed shells kept unpolarised. Lower electronic states were searched for at both minima's structures, and not at the other points. The points take a looser SCF tolerance than the default, which moved a test's energy by under 0.2 meV. Where the carrier leaves its orbital on the defect, the difference of the two curves is extended as a straight line. Levels have Kumagai and Oba's correction (Phys. Rev. B 89, 195205), and count from that method's own band edges. The ions beyond the cell are added, as a second vibration that a point charge displaces, to the relaxation energies, Huang–Rhys factors, light, barriers and cross-sections. Cross-sections follow Alkauskas, Yan and Van de Walle (Phys. Rev. B 90, 075202), on each method's anharmonic curves. All take HSE06's electron–phonon coupling with the bands within 26 meV of the edge, uncorrected for the cell's charge, and a point charge's Sommerfeld factor at HSE06's harmonic mean mass. That analysis is by our own code. There is no spin–orbit coupling, dispersion term, vibrational entropy or narrowing of the gap by vibrations.", "lab_check": {"result": "This kind missed most of the marks that were set before it was compared with measurements. Only its levels passed. The figures are HSE06's, mostly for Si, Ge and GaN, and no gate oxide or silicon nitride was checked.", "levels": "Passed in HSE06 and DD-r²SCAN, and missed in the other two. 55 of 57 were found, and missed by 0.13 eV on average (10% of the gap), and by up to 0.67. DD-r²SCAN's missed by 0.13, HISS's by 0.18 and r²SCAN's by 0.28. Differences within a host missed by 0.14 eV, which is 90% of their mean size, though those over 0.2 eV had the right sign in 93% of pairs. The only three in oxides (Ga₂O₃ and ZnO) were all about 0.4 eV too shallow (34 to 71% of their depth). HSE06's gaps of GaN and AlN are 8% too narrow, and the other hybrids' 5 to 16% too wide. Oxides' gaps may be further off.", "relaxation_energies": "Missed. 20 were too large by 0.17 eV on average (53% of the measured mean), as an offset and not a factor, and the other hybrids' were larger still. In GaN about 0.07 eV of that comes from how the measured ones are defined. Changes within a host were good to 28%, and those over 0.1 eV had the right sign in 96% of pairs. Ten phonon energies were 37% too low, largely as they leave out the ions beyond the cell.", "light": "Missed. All 16 energies were too low, by 0.45 eV on average (17%; DD-r²SCAN's missed by 12% and HISS's by 11%) and by up to 1.3 in ZnO, though changes over 0.2 eV within a host all had the right sign. Ten widths in GaN were within 11% on average, but their order was unreliable.", "cross_sections": "Missed badly. 30 of 44 got a value. The 16 that release under three times their relaxation energy were off by a median factor of 10, and by up to 10⁵. The other 14 were off by a median factor of about 6,000, and by up to 10¹⁰ or more, nearly all too low, as were all 7 at attractive centres.", "barriers": "Missed. The cross-sections' own had a value for only 11, which missed by 0.02 eV on average, or as much as their size. Of the 16 classical barriers on the curves, 8 were under 0.1 eV, and the rest were 0.12 to 2.3 eV. So a high barrier or a small cross-section here doesn't show that the real capture is slow."}, "known_error": "A random sample, of 69 levels of 25 defects, was repeated in HSE06 in a cell about twice as large, at one k-point. In gaps over 2 eV the levels moved by 0.3% of the gap on average, the relaxation energies by 1.5% of their mean and the barriers by 5% of theirs. In narrower gaps those were 1.3%, 7% and 27%, the last mostly in a few cases. Cross-sections typically moved under twofold, but at worst by over 10⁵ (in Ge). By the later, fuller set of those repeats, about one in nine distances between the minima, and one in seven Huang–Rhys factors, moved by 10% or more. Searching 26 crossings in all coordinates changed their barriers by about 20% of their mean, and lowered 5 by over 0.1 eV. In a small cell, VASP's HSE06 repeated 172 sums of the two relaxation energies to 0.3% of their mean in the wider gaps, and to 0.5% in the narrower. In one more it ended in another electronic state, and was 55% higher. A barrier that rests on an extended curve is rough. Searching 61 defects again, with three times the random moves, found a lower state at 7 of their 183 stable charges (4%).", "definitions": "Q is the mass-weighted distance along the straight line from the higher charge's minimum (x = 0) to the lower's (x = 1). A charge's relaxation energy is its energy at the other's structure above its own minimum. Its phonon energy is from the cell's curvature along Q about that minimum, and its Huang–Rhys factor counts the phonons in its relaxation. A barrier on the curves is the least classical energy at which the two states meet, with the carrier at its band's edge. Tunnelling or a crossing off the line can make a real activation energy far lower, and a repulsive centre's field adds to it. Marcus's is (released − λ)²/4λ, for the mean relaxation energy λ, where the two are within twofold. A capture is inverted if it releases more than the final charge's relaxation energy. Light's energies are vertical ones, between the level and that band's edge. They're given where they lie in the gap and both charges keep the carrier on the defect, and don't show that it glows. A width is at half height, for a Gaussian. It takes one vibration along the line for all those in the cell, and so is narrower than they would give wherever soft and stiff ones both take part. A cross-section is for direct capture by many phonons alone, into one final structure, and is the coefficient over √(3kT/m), with the density-of-states mass. It leaves out capture through excited or hydrogen-like states, other vibrations, Auger capture and light, so a real one can be far larger. The carrier is taken to be in its band, though many oxides trap holes by themselves. A host's atom between the sites, with an empty site beside it, has sometimes just swung aside by about 1 Å, with its bonds whole. A small v is a vacancy.", "notes_with_values_in_HSE06_unless_they_name_another_method": ["In this host HSE06 traps a hole with no defect, about 0.11 eV from its band's edge. So a defect binds one only by as much as its level is deeper than that.", "Some of these results are doubtful; see the notes after them."], "band_gap_eV": {"HSE06": 5.72, "DD-r²SCAN": 6.58, "HISS": 6.58, "r²SCAN": 4.59}, "level_above_valence_band_eV": {"HSE06": 2.59, "DD-r²SCAN": 3.13, "HISS": 3.25, "r²SCAN": 1.91}, "distance_between_the_minima_u½Å": {"HSE06": 2.45, "DD-r²SCAN": 2.49, "HISS": 2.52, "r²SCAN": 2.38}, "longest_move_of_an_atom_Å": {"HSE06": 0.21, "DD-r²SCAN": 0.2, "HISS": 0.2, "r²SCAN": 0.2}, "part_of_each_relaxation_energy_from_ions_beyond_the_cell_eV": 0.28, "states": [{"charge": 0, "net_spin_μB": 1, "structure_in_HSE06": "One C lies on a 4-fold site of O, with 1 H at 1.10 Å, 4 Hf at 2.21 to 2.42 Å and 7 O at 2.63 to 2.85 Å. One H lies between the sites, with 1 C at 1.10 Å, 2 O at 2.05 to 2.35 Å and 2 Hf at 2.23 to 2.28 Å. Those two atoms are 1.10 Å apart. Only an atom's twelve nearest neighbours are counted, and others may be as near as the last.", "relaxation_energy_eV": {"HSE06": 1.03, "DD-r²SCAN": 1.07, "HISS": 1.12, "r²SCAN": 0.96}, "phonon_energy_meV": {"HSE06": 32, "DD-r²SCAN": 32, "HISS": 33, "r²SCAN": 31}, "Huang_Rhys_factor": {"HSE06": 27.0, "DD-r²SCAN": 28.0, "HISS": 29.0, "r²SCAN": 25.0}}, {"charge": -1, "net_spin_μB": 0, "structure_in_HSE06": "One C lies on a 4-fold site of O, with 1 H at 1.11 Å, 4 Hf at 2.16 to 2.25 Å and 4 O at 2.65 to 2.78 Å. One H lies between the sites, with 1 C at 1.11 Å, 3 Hf at 2.17 to 2.51 Å and 5 O at 2.17 to 2.59 Å. Those two atoms are 1.11 Å apart.", "relaxation_energy_eV": {"HSE06": 1.07, "DD-r²SCAN": 1.11, "HISS": 1.16, "r²SCAN": 1.01}, "phonon_energy_meV": {"HSE06": 34, "DD-r²SCAN": 34, "HISS": 35, "r²SCAN": 34}, "Huang_Rhys_factor": {"HSE06": 27.0, "DD-r²SCAN": 28.0, "HISS": 29.0, "r²SCAN": 25.0}}], "electron_capture": {"reaction": "C_O–H_i(0) + e⁻ → C_O–H_i(-1)", "centre": "neutral", "energy_released_eV": {"HSE06": 3.13, "DD-r²SCAN": 3.45, "HISS": 3.33, "r²SCAN": 2.67}, "Marcus's_barrier_eV": {"HSE06": 1.03, "DD-r²SCAN": 1.28, "HISS": 1.06, "r²SCAN": 0.73}, "emitted_light_eV": {"HSE06": 2.06, "DD-r²SCAN": 2.34, "HISS": 2.17, "r²SCAN": 1.66}, "its_width_at_0_K_eV": {"HSE06": 0.52, "DD-r²SCAN": 0.53, "HISS": 0.54, "r²SCAN": 0.51}, "absorbed_light_that_frees_the_carrier_eV": {"HSE06": 4.16, "DD-r²SCAN": 4.52, "HISS": 4.44, "r²SCAN": 3.63}, "direct_multiphonon_cross_section_at_300_K_cm²": {"HSE06": 4.6e-24, "DD-r²SCAN": "under 1e-24", "HISS": 1.7e-24, "r²SCAN": 2.1e-21}, "in_HSE06": {"coupling_eV_per_u½Å": 0.02, "coupling_taken_at": "C_O–H_i(-1)", "Sommerfeld_factor_at_300_K": 1.0, "coefficient_at_300_K_cm³_per_s": 4.3e-17, "cross_section_cm²": {"150 K": "under 1e-24", "450 K": 1.2e-22}, "its_activation_energy_near_300_K_eV": 0.18}}, "hole_capture": {"reaction": "C_O–H_i(-1) + h⁺ → C_O–H_i(0)", "centre": "attractive", "energy_released_eV": {"HSE06": 2.59, "DD-r²SCAN": 3.13, "HISS": 3.25, "r²SCAN": 1.91}, "barrier_rests_on_an_extended_curve_in": "r²SCAN", "Marcus's_barrier_eV": {"HSE06": 0.56, "DD-r²SCAN": 0.95, "HISS": 0.98, "r²SCAN": 0.22}, "emitted_light_eV": {"HSE06": 1.56, "DD-r²SCAN": 2.06, "HISS": 2.13, "r²SCAN": 0.96}, "its_width_at_0_K_eV": {"HSE06": 0.51, "DD-r²SCAN": 0.52, "HISS": 0.53, "r²SCAN": 0.49}, "absorbed_light_that_frees_the_carrier_eV": {"HSE06": 3.66, "DD-r²SCAN": 4.24, "HISS": 4.4, "r²SCAN": 2.92}, "doubts_on_the_cross_section": "An attractive centre often captures much faster through its hydrogen-like states.", "direct_multiphonon_cross_section_at_300_K_cm²": {"HSE06": 6.3e-20, "DD-r²SCAN": 1.7e-23, "HISS": 9.1e-24, "r²SCAN": 1.8e-16}, "its_range_among_the_hybrids_in_decades": 3.8, "in_HSE06": {"coupling_eV_per_u½Å": 0.015, "coupling_taken_at": "C_O–H_i(0)", "Sommerfeld_factor_at_300_K": 15.0, "coefficient_at_300_K_cm³_per_s": 4.2e-13, "cross_section_cm²": {"150 K": 1.5e-20, "450 K": 3.8e-19}, "its_activation_energy_near_300_K_eV": 0.09}}, "agreement_between_methods": {"the_level_lies": {"in the gap's lower half": "HSE06, DD-r²SCAN, HISS and r²SCAN"}, "the_lower_barrier_on_the_curves_is": {"the hole's": "HSE06, DD-r²SCAN and r²SCAN", "the electron's": "HISS"}, "the_electron's_capture_is": {"inverted": "HSE06, DD-r²SCAN, HISS and r²SCAN"}, "the_hole's_capture_is": {"inverted": "HSE06, DD-r²SCAN, HISS and r²SCAN"}, "range_of_λ_among_the_hybrids_as_percent_of_its_mean": 8}, "atoms_in_HSE06": {"orbital_that_takes_the_carrier": "By Löwdin's projections at x = 0.5 and one k-point, which can make like atoms differ, it has 56% on C1 (mostly p) and 10% on Hf4 (mostly d), and 1% on the half of the atoms that is furthest from the defect.", "bonds_and_near_distances_that_change_most_Å_from_0_to_-1": ["Hf4–H1 2.775 → 2.506", "Hf4–C1 2.424 → 2.245", "Hf2–C1 2.269 → 2.156", "Hf5–O5 2.227 → 2.164", "Hf4–O9 2.022 → 2.082", "Hf2–O8 2.075 → 2.134"], "columns": "atom | place at x = 0, in Å from the defect's middle | move to x = 1, in Å | moments at x = 0 and 1, in μB | Bader charges likewise", "nearest_atoms": ["C1 | -0.48 -0.21 0.17 | -0.11 0.03 -0.06 | 0.54 0.00 | -1.24 -1.59", "H1 | 0.48 0.21 -0.17 | -0.16 0.10 -0.11 | 0.03 0.00 | 0.05 -0.03", "O1 | 2.17 -0.76 -0.83 | -0.02 0.02 0.02 | 0.00 0.00 | -1.36 -1.36", "Hf1 | -0.05 1.36 1.67 | -0.01 -0.07 -0.04 | 0.03 0.00 | 2.67 2.66", "Hf2 | -2.21 -1.32 1.13 | 0.04 0.04 -0.05 | 0.03 0.00 | 2.73 2.69", "Hf3 | 0.40 -1.86 -1.13 | -0.03 0.05 0.05 | 0.03 0.00 | 2.70 2.69", "O2 | 1.68 0.18 1.86 | 0.02 -0.01 0.01 | 0.02 0.00 | -1.36 -1.37", "Hf4 | -1.85 0.85 -1.53 | 0.04 -0.03 0.04 | 0.12 0.00 | 2.72 2.67", "O3 | -0.26 -0.32 -2.49 | 0.03 0.00 -0.06 | 0.03 0.00 | -1.40 -1.41", "O4 | 1.56 1.87 -1.75 | 0.01 0.01 -0.01 | 0.00 0.00 | -1.36 -1.37", "O5 | -1.18 2.31 -0.07 | -0.01 0.08 -0.01 | 0.04 0.00 | -1.40 -1.41", "O6 | -2.97 -0.66 -0.75 | -0.08 0.01 -0.01 | 0.02 0.00 | -1.36 -1.36", "O7 | -1.12 -0.28 2.81 | -0.01 0.01 0.02 | 0.02 0.00 | -1.40 -1.40", "O8 | -3.95 -2.42 0.84 | 0.00 -0.01 -0.01 | 0.00 0.00 | -1.36 -1.36", "O9 | -3.54 1.92 -1.78 | -0.01 0.00 0.02 | 0.01 0.00 | -1.35 -1.36", "Hf5 | -2.26 3.86 1.12 | 0.01 -0.01 0.00 | 0.00 0.00 | 2.77 2.77"]}, "curves_in_HSE06": {"columns": "x | Q in u½Å | the cell's energy in eV above its own minimum, of C_O–H_i(0) | of C_O–H_i(-1). Brackets mark a point that the curve leaves out, as one charge's electrons are changing their state there or before it, and a dash one that wasn't obtained.", "points": ["-1.89 | -4.63 | 2.598 | 5.999", "-1.38 | -3.39 | 1.399 | 4.204", "-0.90 | -2.22 | 0.599 | 2.744", "-0.44 | -1.07 | 0.139 | 1.593", "0.00 | 0.00 | 0.000 | 0.789", "0.25 | 0.61 | 0.046 | 0.449", "0.50 | 1.23 | 0.185 | 0.202", "0.75 | 1.84 | 0.417 | 0.051", "1.00 | 2.45 | 0.743 | 0.000", "1.42 | 3.47 | 1.493 | 0.146", "1.84 | 4.50 | 2.520 | 0.611", "2.25 | 5.52 | (3.775) | 1.414", "2.67 | 6.56 | – | 2.619"]}, "host_crystal": {"primitive_cell_Å": ["5.1136 0.0000 -0.0068", "0.0000 5.1816 0.0000", "-0.8647 0.0000 5.2237"], "supercell_matrix": [[-1, 2, -1], [1, 2, 1], [2, -1, -1]], "nearest_image_Å": 12.4, "means_over_directions_in_r²SCAN": {"optical_permittivity": 4.55, "static_permittivity": 17.6, "mean_longitudinal_optical_phonon_meV": 83}, "masses_of_one_band_and_valley_in_HSE06": {"electron": {"density_of_states": 1.6, "harmonic_mean": 1.3}, "hole": {"density_of_states": 3.1, "harmonic_mean": 2.7}}}, "notes_on_the_results": {"notes_with_values_in_HSE06_unless_they_name_another_method": ["This C_O–H_i(0) lies 0.03 eV above the lowest that was found at that charge, which lies on site 2 of O's 2 kinds (3 Hf at a mean 2.08 Å in the crystal). The level between the two charges' lowest states, which needs a change of site, is at 2.62 eV from the valence band's edge.", "C_O–H_i(0) is never the lowest charge (a negative U), by at least 0.27 eV: +1 and -1 are equal at 2.89 eV from the valence band's edge, though their lowest states and its own aren't all on one kind of site.", "When the lowest C_O–H_i(0) was given an electron, it relaxed to a state 0.55 eV above the lowest C_O–H_i(-1), which lies on site 1 of O's 2 kinds (4 Hf at a mean 2.20 Å in the crystal)."]}, "run_times": ["HSE06 relaxation and search for lower electronic states in our DFT code, 4 runs (145 atoms): 34 to 41 s each on one H200.", "HSE06 in our DFT code: both charges' relaxations, the points of both curves, and the searches for lower electronic states (145 atoms): 234 s on one H200.", "HSE06 relaxation of the perfect supercell, and band edges in the primitive cell, in our DFT code (144 atoms): 19 s on one H200.", "HSE06 electron–phonon couplings with the band edges in our DFT code (145 atoms): 175 s on one H100.", "DD-r²SCAN in our DFT code: both charges' relaxations, the points of both curves, and the searches for lower electronic states (145 atoms): 312 s on one H200.", "DD-r²SCAN relaxation of the perfect supercell, and band edges in the primitive cell, in our DFT code (144 atoms): 17 s on one H200.", "HISS in our DFT code: both charges' relaxations, the points of both curves, and the searches for lower electronic states (145 atoms): 357 s on one H200.", "HISS relaxation of the perfect supercell, and band edges in the primitive cell, in our DFT code (144 atoms): 49 s on one H200.", "r²SCAN in our DFT code: both charges' relaxations, the points of both curves, and the searches for lower electronic states (145 atoms): 1,054 s on 32 vCPUs (AMD EPYC).", "r²SCAN relaxation of the perfect supercell, and band edges in the primitive cell, in our DFT code (144 atoms): 20 s on 32 vCPUs (AMD EPYC)."]}